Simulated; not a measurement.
{"material": "amorphous Si₆₆H₂₄O₁₀ at 2.247 g/cm³", "family": "covalent amorphous films", "design": {"base": "Si", "second": "O", "second_percent": 10, "third": "H", "third_percent": 24, "fourth": null, "fourth_percent": 0, "packing": 100}, "nominal_atomic_percent": {"H": 24.0, "O": 10.0, "Si": 66.0}, "method": "Learned potentials (NEPs) cooled 6 melts of about 120 atoms (starting temperature 2300 to 2900 K) at 5 to 23 K/ps, at the design's density. Of several coolings of each, the amorphous one of lowest energy was annealed by the learned potential PET-MAD. The amorphous ones were 6 from NEP89. r²SCAN+rVV10 then relaxed each glass's atoms at 0 K. Springs hindered gas molecules from forming while it was hot, and O from bonding to C or H. The density is an input. So fast a quench leaves far more dangling bonds than a real film has, and the composition may really crystallise or unmix. VASP then calculated the cells in r²SCAN+rVV10 at one k-point, without spin. A cell counts as relaxed if no force is over 0.15 eV/Å. A learned potential proposes how the ions follow a strain or a field, and directions in which it slides are pinned. That can leave one cell's modulus a fifth too high. The moduli are Voigt's averages, an upper bound. Neighbours are counted within 0.4 Å of the sum of their covalent radii but not across four-membered rings, and their means are over the atoms other than hydrogen. The mean bond length averages each kind of bond's median, and leaves out bonds to hydrogen. The formation energy is from the elements' crystals and molecules, whose runs had their own cutoff and k-meshes, with no correction. The electrons' responses are plain r²SCAN's. The spectrum is of independent electrons on a finer mesh, with the empty bands raised by HSE06's shift. The index is at 633 nm, from ε∞ in a finite field, with that spectrum's dispersion. A defect's absorption can pull a cell's index below √ε∞.", "check_against_measurements": {"summary": "Against measurements on deposited films, at their measured densities, this method's mean error, and its root-mean-square error in a change, were: Young's modulus 15% high and 31% (9 cases, and 4 with no value); index 31% high and 76% (10 cases, and 7 with no value); dielectric constant κ 4% low and 23% (13 cases, and 1 with no value). Over amorphous materials of all sorts, they were 1% high and 2% for 50 bond lengths, and 1% high and 13% for 53 coordination numbers. The index did no better than predicting no change. No formation energy or thermal conductivity was compared.", "properties": {"Young's modulus": {"bar": "missed, with an error in a change of 31%, against a bar of 22% and 143% for predicting no change", "least_change_taken_as_resolved": "37%"}, "dielectric constant κ": {"bar": "missed, with an error in a change of 23%, against a bar of 15% and 40% for predicting no change", "least_change_taken_as_resolved": "27%"}, "mean bond length": {"bar": "missed, with an error in a change of 2.7% among films, against a bar of 2% and 22% for predicting no change", "least_change_taken_as_resolved": "4%"}, "mean coordination number": {"bar": "missed, with an error in a change of 13% (15% among films), against a bar of 10% and 69% for predicting no change", "least_change_taken_as_resolved": "17%"}}, "failed": {"refractive index": "an error in a change of 76%, against a bar of 3.5% and 18% for predicting no change"}}, "density_g_per_cm3": {"mean": 2.247, "standard_error": 0.0, "cells": 6}, "youngs_modulus_gpa": {"mean": 87.698, "standard_error": 2.158, "cells": 6}, "mean_coordination": {"mean": 3.729, "standard_error": 0.005, "cells": 6}, "mean_bond_length_angstrom": {"mean": 2.223, "standard_error": 0.003, "cells": 6}, "formation_energy_ev_per_atom": {"mean": -0.224, "standard_error": 0.006, "cells": 6}, "pressure_gpa": {"mean": 3.842, "standard_error": 0.303, "cells": 6}, "reuss_lower_bound_on_youngs_modulus_gpa": 85.061, "neighbours": {"H": {"Si": {"number": 1.023, "median_distance_angstrom": 1.486}}, "O": {"Si": {"number": 2.014, "median_distance_angstrom": 1.632}}, "Si": {"H": {"number": 0.371, "median_distance_angstrom": 1.486}, "O": {"number": 0.306, "median_distance_angstrom": 1.632}, "Si": {"number": 3.312, "median_distance_angstrom": 2.332}}}, "notes_on_the_results": {"remarks": ["Cell 1 gave no response to a field. The electrons didn't reach self-consistency.", "Cell 2 gave no response to a field. Its ε∞ was very uneven or far too large, as a level in the gap can make it, and is left out.", "Cell 3 gave no response to a field. The electrons didn't reach self-consistency.", "Cell 4 gave no response to a field. Its gap in r²SCAN is under 0.25 eV, which is too narrow for a finite field.", "HSE06's highest filled and lowest empty levels at Γ, which may be a defect's, lie 0.93, 0.31, 0.83, 0.14 eV apart in the cells. It puts the six levels on each side of the gap 0.38 eV further apart, on average, than r²SCAN does."]}, "run_times": ["melt and quenches on learned NEPs in LAMMPS, and an anneal on PET-MAD-S 1.6, 6 runs (118 to 123 atoms): 5,078 to 6,959 s each on 4 vCPUs (AMD EPYC).", "r²SCAN+rVV10 relaxation in VASP, 6 runs (118 to 123 atoms): 572 to 1,520 s each on 16 vCPUs (AMD EPYC, Intel Xeon).", "r²SCAN response to a field in VASP, with no result, 3 runs: 88 to 6,579 s each on 16 vCPUs (AMD EPYC, Intel Xeon).", "r²SCAN+rVV10 elastic constants in VASP, 6 runs (118 to 123 atoms): 813 to 3,540 s each on 16 vCPUs (AMD EPYC, Intel Xeon).", "HSE06 levels in VASP, 4 runs (118 to 123 atoms): 110 to 775 s each on 16 vCPUs (AMD EPYC, Intel Xeon).", "r²SCAN optical spectrum in VASP, 4 runs (118 to 123 atoms): 526 to 637 s each on 16 vCPUs (AMD EPYC, Intel Xeon).", "r²SCAN response to a field in VASP (123 atoms): 2,964 s on 16 vCPUs (AMD EPYC).", "r²SCAN+rVV10 force constants in VASP (123 atoms): 1,556 s on 16 vCPUs (AMD EPYC)."]}